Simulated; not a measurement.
{"material": "amorphous SiO₂/largely crystalline HfO₂ with an oxide layer of 75% Al and 25% W", "family": "dipole layers between amorphous silica and largely crystalline hafnia", "design": {"dopant": "W", "codopant": "Al", "share": 75}, "added_cations_1e14_per_cm2": {"Al": 5.44, "W": 1.81}, "method": "Learned potentials made this structure. NEP89 quenched the two films, and PET-MAD relaxed them, and then, with every mass set to 25 u, melted the middle of the stack at 5000 K, held it at 3200 K for 4.5 ps, cooled it to 1400 K in 9 ps and then to 100 K, and relaxed it. r²SCAN at 500 eV (PAW, Γ point, dipole correction) then relaxed it for up to 12 steps, towards 0.12 eV/Å. Atoms tagged 0 stayed where the potentials put them, and those tagged 2 moved as one body. The undoped stacks' and crystalline oxides' values were calculated beforehand in the DFT code, with the same PAW files. A threshold shift is the vacuum step of a blank, which is the same stack with a layer of HfO₂, less this stack's.", "check_against_measurements": "This method missed its check: for six elements, differences between mean shifts were 0.32 V off, where 0.25 was allowed and predicting no change gives 0.44. That supports a large change's direction, and not its size. The other quantities are unchecked. Measured with Al alone, in other stacks: +40 mV for each 10¹⁴/cm² (Suarez-Segovia et al., IEEE Electron Device Letters), and +0.12 V for 0.56 nm of its oxide (Zheng et al., IEEE Transactions on Electron Devices, 2022). No measured shift was compared for W.", "limits": "There is no silicon channel, gate metal or fixed charge, and the layer was put at the interface by hand. The potentials have no explicit long-range electrostatics. PET-MAD's energies favour large dipoles more than r²SCAN's do, so it probably exaggerates differences between layers. The slab's free faces can set its gap. The melt's height is fixed by an assumed volume for each oxide, which the added thickness mostly repeats.", "note": "This is one small glass. Its step scatters from glass to glass by 0.6 to 1.2 V, depending on the layer, so only the mean of many is a prediction. A state's shares are as the DFT code divides it among the atoms, and another division would give other shares.", "zero_of_the_shifts": "The blank only adds HfO₂ to HfO₂, which should shift nothing, yet its vacuum step lies 0.26 ± 0.05 V from that of the stack with no layer, for an unknown cause. So the zero of these shifts is unsure by about that much, and those from the blank were mostly more negative than the measured ones.", "threshold_shift_of_all_cells_V": {"mean": 0.065, "standard_error": 0.077, "cells": 125, "mean_from_the_stack_with_no_layer": 0.329}, "r2SCAN": {"vacuum_step_hafnia_less_silica_eV": -0.869, "slab_gap_eV": 2.876, "highest_filled_state_shares": {"Si": 0.0, "O": 0.96, "Hf": 0.02, "Al": 0.01, "W": 0.0}, "lowest_empty_state_shares": {"Si": 0.01, "O": 0.36, "Hf": 0.02, "Al": 0.02, "W": 0.59}, "threshold_shift_V": -1.273, "largest_force_left_eV_per_angstrom": 0.165, "dopants": {"Al": {"effective_coordination_number": 4.06, "oxygen_bond_angstrom": 1.775, "share_of_its_oxygens_on_Si": 0.5, "share_of_its_oxygens_on_Hf": 0.45}, "W": {"effective_coordination_number": 4.69, "oxygen_bond_angstrom": 1.855, "share_of_its_oxygens_on_Si": 0.18, "share_of_its_oxygens_on_Hf": 0.45}}, "Si_O_Si_bridges": 39, "oxygens_on_one_Si": 18, "O_O_bonds": 0}, "structure_from_the_learned_potentials": {"cell_angstrom": [10.5, 10.5, 29.0], "elements": "Si Si O O O Si O Si Si O O Si O O Si O O O O O O Si O O Si Si Si Si O O O Si O O O O Si O Si O O O O O Si O O O Si O O Si O Si O O Si O O O Si O Si O O O O O Si O Si O Hf O Hf O O O O O O O O O Hf Hf Hf Hf O O O O O O O Hf Hf Hf O O O O O Hf Hf O O O O Hf O Hf O O O Hf O Hf Hf O Hf O O Hf O O O O Hf Hf Hf O Hf O O O O O Hf O Hf O O O O Al O Al O O Al O Al W O O O O W O Al O O O Al O O", "tags": "11010011101110000100101101000010011000100000001101111100010111110011101111111111112121212122211211222122222122221212212212121221212111212111122211111111111111111111111", "positions_angstrom": [[10.493, 1.128, 17.279], [5.734, 7.541, 9.432], [6.332, 1.3, 5.111], [2.248, 1.331, 9.847], [5.314, 8.679, 8.318], [4.929, 1.329, 5.965], [5.524, 6.599, 13.01], [7.492, 4.1, 10.394], [9.556, 0.512, 11.971], [9.841, 3.925, 6.838], [5.901, 4.342, 10.671], [7.367, 2.181, 12.622], [1.367, 3.356, 11.316], [1.359, 10.039, 5.358], [8.41, 9.022, 7.305], [3.289, 8.158, 5.538], [5.456, 6.79, 6.334], [9.201, 7.589, 10.831], [3.045, 9.826, 7.551], [9.927, 9.384, 6.876], [4.474, 6.59, 9.958], [8.284, 3.799, 7.3], [10.278, 1.298, 10.77], [7.186, 3.33, 13.803], [10.483, 0.13, 6.003], [9.824, 7.116, 14.749], [7.74, 1.018, 5.885], [6.879, 6.454, 7.029], [4.402, 2.863, 6.045], [0.426, 1.409, 6.873], [8.25, 5.254, 11.228], [3.821, 6.833, 6.317], [3.861, 0.31, 5.274], [5.66, 4.099, 16.107], [9.141, 6.6, 13.346], [8.003, 7.577, 6.7], [0.567, 2.962, 7.264], [3.082, 6.84, 7.795], [0.96, 2.233, 10.226], [7.867, 2.301, 6.872], [8.279, 9.181, 8.897], [9.19, 0.723, 5.132], [6.716, 6.516, 8.648], [3.444, 5.372, 5.691], [4.472, 10.071, 8.324], [1.948, 3.514, 6.69], [4.38, 3.602, 13.622], [4.434, 10.499, 9.878], [2.856, 9.693, 5.92], [7.696, 9.146, 17.084], [7.807, 2.714, 11.157], [3.404, 5.794, 8.953], [6.59, 8.207, 10.629], [9.337, 6.292, 11.791], [8.104, 3.951, 8.892], [0.556, 2.949, 8.882], [3.469, 4.04, 6.64], [8.489, 9.973, 11.373], [7.447, 10.14, 6.667], [9.79, 8.727, 14.749], [5.068, 7.284, 14.434], [0.299, 10.442, 12.873], [1.633, 4.957, 11.197], [0.86, 2.382, 17.954], [3.98, 4.497, 8.145], [5.157, 0.792, 7.498], [2.053, 5.373, 9.684], [5.95, 1.461, 12.524], [3.111, 0.297, 10.712], [7.414, 4.981, 6.604], [8.142, 8.723, 10.435], [6.302, 7.302, 15.405], [7.504, 6.114, 19.783], [6.956, 6.93, 18.062], [7.737, 2.074, 19.431], [3.924, 6.173, 14.983], [6.652, 2.31, 17.525], [4.54, 10.162, 19.098], [8.943, 1.357, 17.732], [1.269, 7.763, 17.905], [7.645, 4.194, 19.014], [5.355, 9.896, 16.647], [2.382, 9.521, 23.88], [6.042, 7.829, 20.273], [2.38, 2.837, 22.355], [5.579, 3.967, 18.348], [5.88, 8.086, 22.36], [6.048, 8.913, 18.537], [4.13, 6.682, 21.874], [5.81, 2.532, 20.138], [9.382, 9.517, 23.885], [7.63, 9.204, 22.068], [2.38, 1.461, 23.827], [9.359, 6.96, 19.922], [3.986, 5.253, 18.036], [4.132, 0.171, 23.452], [2.103, 6.462, 16.341], [2.299, 3.942, 18.246], [2.381, 6.711, 23.83], [0.631, 9.204, 22.065], [0.634, 6.683, 21.874], [2.056, 9.871, 14.466], [0.63, 3.954, 22.062], [5.881, 2.838, 22.355], [7.632, 0.17, 23.453], [2.378, 4.269, 23.881], [7.629, 6.684, 21.874], [0.464, 10.448, 18.336], [4.13, 1.433, 21.871], [7.631, 5.421, 23.454], [0.633, 1.432, 21.869], [9.381, 2.836, 22.354], [5.607, 5.226, 20.006], [5.882, 4.265, 23.884], [7.075, 0.191, 18.953], [4.13, 5.421, 23.456], [7.632, 1.432, 21.87], [2.603, 9.219, 18.468], [0.632, 5.42, 23.452], [9.381, 6.708, 23.828], [0.792, 1.353, 19.823], [4.131, 3.955, 22.067], [2.33, 7.888, 20.22], [9.381, 8.086, 22.359], [0.869, 6.616, 14.883], [4.134, 9.207, 22.063], [9.381, 1.456, 23.823], [8.98, 6.611, 16.001], [2.382, 8.087, 22.358], [4.04, 1.382, 19.783], [0.632, 0.171, 23.451], [2.604, 4.309, 16.152], [4.033, 6.458, 19.767], [2.83, 0.208, 17.032], [5.88, 9.515, 23.889], [2.348, 0.124, 20.021], [9.382, 4.267, 23.882], [2.308, 2.679, 20.163], [4.813, 5.049, 12.171], [9.52, 2.397, 20.257], [0.79, 6.609, 19.485], [5.882, 1.455, 23.822], [7.632, 3.955, 22.065], [5.878, 6.706, 23.83], [7.445, 1.186, 15.488], [2.072, 10.096, 12.783], [2.91, 5.347, 12.067], [4.099, 4.415, 15.26], [8.7, 1.352, 13.039], [8.652, 3.71, 16.138], [7.606, 7.489, 16.497], [4.002, 2.672, 18.226], [0.304, 10.07, 14.688], [3.836, 9.948, 15.692], [4.213, 7.87, 18.393], [3.232, 0.976, 12.25], [0.937, 5.372, 17.804], [0.077, 0.89, 15.73], [7.209, 2.978, 15.675], [0.327, 5.741, 11.608], [7.499, 0.397, 17.122], [4.447, 8.766, 14.203], [4.182, 1.04, 14.799], [2.312, 5.284, 19.912], [4.455, 1.811, 13.29], [2.357, 9.462, 11.199], [3.033, 8.328, 16.3]]}, "structure_after_r2SCAN": {"cell_angstrom": [10.5, 10.5, 29.0], "elements": "Si Si O O O Si O Si Si O O Si O O Si O O O O O O Si O O Si Si Si Si O O O Si O O O O Si O Si O O O O O Si O O O Si O O Si O Si O O Si O O O Si O Si O O O O O Si O Si O Hf O Hf O O O O O O O O O Hf Hf Hf Hf O O O O O O O Hf Hf Hf O O O O O Hf Hf O O O O Hf O Hf O O O Hf O Hf Hf O Hf O O Hf O O O O Hf Hf Hf O Hf O O O O O Hf O Hf O O O O Al O Al O O Al O Al W O O O O W O Al O O O Al O O", "tags": "11010011101110000100101101000010011000100000001101111100010111110011101111111111112121212122211211222122222122221212212212121221212111212111122211111111111111111111111", "positions_angstrom": [[10.418, 0.772, 17.465], [5.739, 7.541, 9.436], [6.332, 1.3, 5.111], [2.255, 1.425, 9.991], [5.314, 8.679, 8.318], [4.929, 1.329, 5.965], [5.546, 6.247, 13.344], [7.67, 4.057, 10.46], [9.574, 0.45, 12.046], [9.841, 3.925, 6.838], [6.155, 4.509, 10.853], [7.319, 2.065, 12.658], [1.205, 3.47, 11.344], [1.359, 10.039, 5.358], [8.41, 9.022, 7.305], [3.289, 8.158, 5.538], [5.456, 6.79, 6.334], [9.176, 7.473, 10.818], [3.045, 9.826, 7.551], [9.927, 9.384, 6.876], [4.479, 6.625, 9.929], [8.284, 3.799, 7.3], [10.298, 1.308, 10.891], [7.071, 3.145, 13.901], [10.483, 0.13, 6.003], [9.817, 6.893, 14.825], [7.74, 1.018, 5.885], [6.879, 6.454, 7.029], [4.402, 2.863, 6.045], [0.426, 1.409, 6.873], [8.755, 4.979, 11.211], [3.821, 6.833, 6.317], [3.861, 0.31, 5.274], [5.566, 3.727, 16.29], [9.199, 6.478, 13.358], [8.003, 7.577, 6.7], [0.567, 2.962, 7.264], [3.082, 6.84, 7.795], [0.918, 2.292, 10.281], [7.867, 2.301, 6.872], [8.279, 9.181, 8.897], [9.19, 0.723, 5.132], [6.716, 6.516, 8.648], [3.444, 5.372, 5.691], [4.472, 10.071, 8.324], [1.948, 3.514, 6.69], [4.285, 3.289, 13.853], [4.352, 10.478, 9.883], [2.856, 9.693, 5.92], [7.626, 8.807, 17.222], [7.761, 2.614, 11.196], [3.431, 5.809, 8.962], [6.606, 8.201, 10.634], [9.544, 6.244, 11.813], [8.104, 3.951, 8.892], [0.556, 2.949, 8.882], [3.469, 4.04, 6.64], [8.578, 9.888, 11.381], [7.447, 10.14, 6.667], [9.849, 8.498, 14.871], [4.99, 6.913, 14.741], [0.272, 10.352, 12.997], [1.755, 4.995, 11.25], [0.778, 2.006, 18.187], [3.98, 4.497, 8.145], [5.157, 0.792, 7.498], [2.093, 5.383, 9.716], [5.884, 1.365, 12.524], [3.045, 0.265, 10.757], [7.414, 4.981, 6.604], [8.171, 8.663, 10.431], [6.129, 6.896, 15.816], [7.474, 5.689, 20.003], [7.048, 6.573, 18.298], [7.702, 1.669, 19.592], [3.81, 5.82, 15.21], [6.579, 1.912, 17.644], [4.492, 9.74, 19.304], [8.852, 0.975, 17.862], [1.23, 7.369, 18.143], [7.596, 3.768, 19.201], [5.323, 9.624, 16.831], [2.343, 9.019, 24.106], [5.984, 7.384, 20.468], [2.341, 2.335, 22.58], [5.511, 3.548, 18.553], [5.841, 7.584, 22.586], [6.015, 8.512, 18.724], [4.091, 6.18, 22.1], [5.772, 2.084, 20.338], [9.343, 9.015, 24.11], [7.591, 8.702, 22.293], [2.341, 0.959, 24.052], [9.333, 6.548, 20.215], [3.945, 4.855, 18.254], [4.093, -0.33, 23.677], [2.012, 6.121, 16.567], [2.227, 3.546, 18.469], [2.342, 6.209, 24.055], [0.592, 8.702, 22.29], [0.594, 6.182, 22.099], [2.077, 9.626, 14.505], [0.591, 3.452, 22.287], [5.842, 2.336, 22.58], [7.593, -0.332, 23.678], [2.339, 3.767, 24.107], [7.59, 6.182, 22.099], [0.384, 10.073, 18.498], [4.09, 0.931, 22.096], [7.592, 4.919, 23.679], [0.594, 0.93, 22.094], [9.342, 2.335, 22.58], [5.578, 4.802, 20.205], [5.843, 3.764, 24.109], [6.995, -0.191, 19.12], [4.091, 4.919, 23.681], [7.593, 0.931, 22.096], [2.582, 8.823, 18.642], [0.592, 4.918, 23.678], [9.342, 6.206, 24.053], [0.739, 0.916, 20.033], [4.092, 3.453, 22.292], [2.324, 7.455, 20.43], [9.342, 7.585, 22.584], [0.821, 6.307, 15.077], [4.095, 8.705, 22.289], [9.342, 0.955, 24.049], [8.888, 6.332, 15.985], [2.343, 7.585, 22.583], [3.996, 0.958, 20.004], [0.593, -0.33, 23.676], [2.513, 3.95, 16.384], [4.011, 6.058, 19.966], [2.798, -0.135, 17.207], [5.841, 9.013, 24.114], [2.298, -0.309, 20.195], [9.342, 3.765, 24.107], [2.254, 2.228, 20.391], [4.989, 4.688, 12.44], [9.462, 1.926, 20.472], [0.763, 6.2, 19.734], [5.843, 0.953, 24.047], [7.592, 3.453, 22.29], [5.839, 6.204, 24.055], [7.372, 0.867, 15.581], [2.026, 9.955, 12.827], [3.162, 5.082, 12.022], [3.99, 4.066, 15.483], [8.642, 1.241, 13.094], [8.537, 3.374, 16.285], [7.576, 7.139, 16.693], [3.935, 2.272, 18.46], [0.338, 9.853, 14.798], [3.803, 9.635, 15.861], [4.19, 7.458, 18.55], [3.212, 0.812, 12.35], [0.866, 4.992, 18.044], [0.097, 0.611, 15.909], [7.105, 2.638, 15.791], [0.645, 6.017, 11.767], [7.34, 0.058, 17.25], [4.44, 8.404, 14.45], [4.225, 0.689, 14.917], [2.28, 4.855, 20.132], [4.433, 1.539, 13.441], [2.233, 9.44, 11.182], [2.942, 8.025, 16.484]]}, "run_times": ["melt and quench of 2 cells with the learned potential PET-MAD, 64 runs (167 atoms): 2,477 to 5,431 s each on 4 vCPUs (AMD EPYC, Intel Xeon).", "r²SCAN relaxation, 128 runs (167 atoms): 90 to 1,024 s each on 16 vCPUs (AMD EPYC, Intel Xeon).", "HSE06 single point, 4 runs (167 atoms): 403 to 511 s each on 16 vCPUs (AMD EPYC)."]}